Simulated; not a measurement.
{"formula": "LiNdSn2", "space_group": "Cmcm", "property": "relaxed structure and formation energy", "method": {"name": "r²SCAN", "program": "our DFT code", "known_error": "On compounds of trivalent lanthanides with 4f in the core in our tests, it missed measured volumes by 1.5% and five formation enthalpies by 0.1 eV per atom on average. Its competing phases and elements may have used one too. Put on one zero, their energies agreed within 0.13 meV per atom in nine of ten, but about one magnetic run in fifty ended in another state."}, "notes": ["A learned potential took the relaxation's first steps, and DFT finished it. No distortion of lower symmetry was looked for, except any that an order of spins or orbitals brings, so the crystal may be unstable against one.", "The values with spin–orbit coupling rest on a further run, with no atom moved. All the others leave it out. The coupling's change in the states at the Fermi level is from a coarse mesh of k-points, which in our tests left it up to 0.06 per eV per atom off.", "The hull is built from a list of measured and predicted phases of these elements, in the same method. Most of those were relaxed by a learned potential and then loosely by DFT, which in a few left the potential's cell as it was.", "The states at the Fermi level are averaged over about 0.1 eV.", "A label such as Sn1 counts that element's sites, in the structure's order.", "A real form can lie above another if it is made at high pressure or temperature. DFT can also misrank two forms, as r²SCAN puts rutile above anatase, and hcp Co above bcc.", "Nd is calculated as trivalent, with its 4f electrons held in the core, so their moment and levels are left out. Its PAW file is pslibrary's, regenerated with an added f projector that was set by agreement with VASP.", "Holding 4f in the core leaves false steps in formation energy from one lanthanide to the next. The energy above the hull mostly cancels these steps. r²SCAN puts grey tin, the reference for Sn, about 0.1 eV per atom too far below white tin, the metal (against the real difference in Mehl et al., arXiv:2010.07168). So a metal's formation energy can be about 0.1 eV too high for each Sn atom, as our fit to measured intermetallics also finds, with a wide scatter. That changes its energy above the hull only where elemental Sn is a competing phase. A frozen 4f shell overstates the lanthanides' contraction. In our r²SCAN tests against measured cells, insulators' volumes were typically 2% too large with Pr or Nd and 1 to 2% too small with Dy to Tm, against 0.5% too large with Y, La or Lu.", "Its values with spin–orbit coupling are our DFT code's without it, plus the changes that VASP finds in r²SCAN, since our DFT code can't add it with our PAW files that hold 4f electrons in the core."], "structure": {"cell": {"a": 4.525, "b": 19.094, "c": 4.496}, "sites": [["Li", "4c", 0, 0.1754, 0.25], ["Nd", "4c", 0, 0.392, 0.25], ["Sn", "4c", 0, 0.0441, 0.25], ["Sn", "4c", 0, 0.7501, 0.25]], "relaxed_in": "r²SCAN", "before_relaxation": {"source": "a calculated one from the Materials Project", "space_group": "Cmcm", "cell": {"a": 4.51, "b": 19.169, "c": 4.554}, "sites": [["Li", "4c", 0, 0.1758, 0.25], ["Nd", "4c", 0, 0.3936, 0.25], ["Sn", "4c", 0, 0.0439, 0.25], ["Sn", "4c", 0, 0.7505, 0.25]]}}, "values": {"formation_energy_eV_per_atom": -0.638, "energy_above_hull_meV_per_atom": 30, "band_gap_eV": 0.0, "states_at_fermi_level_per_eV_per_atom": 0.26, "unenhanced_sommerfeld_coefficient_mJ_per_K2_per_mol_of_atoms": 0.6, "density_g_per_cm3": 6.64, "volume_Å3_per_atom": 24.28, "magnetic_order_without_4f_moments": "none", "formation_energy_with_spin_orbit_eV_per_atom": -0.639, "band_gap_with_spin_orbit_eV": 0.0, "states_at_fermi_level_with_spin_orbit_per_eV_per_atom": 0.25, "dimensions_of_bonding": 3, "is_polar": false, "nearest_neighbours_Å": {"Li–Sn": 2.51, "Nd–Sn": 3.41}, "neighbours": {"Li": "5 Sn (1 at 2.51, 2 at 2.66 and 2 at 2.67 Å) and 4 Nd at 3.44 Å", "Nd": "10 Sn at 3.41 to 3.68 Å and 4 Li at 3.44 Å", "Sn1": "1 Li at 2.51 Å, 2 Sn at 2.81 Å and 6 Nd (4 at 3.41 and 2 at 3.68 Å)", "Sn2": "4 Li (2 at 2.66 and 2 at 2.67 Å), 4 Sn at 3.19 Å and 4 Nd (2 at 3.52 and 2 at 3.53 Å) [distorted cuboctahedron]"}, "lowest_mixture_of_other_formulas": [{"formula": "LiNd2Sn4", "space_group": "Pnma", "share_of_atoms": 0.669, "formation_energy_eV_per_atom": -0.687, "structure_is_by_analogy": true}, {"formula": "Li8Nd7Sn10", "space_group": "Cmmm", "share_of_atoms": 0.21, "formation_energy_eV_per_atom": -0.741, "structure_is_by_analogy": true}, {"formula": "Li13Sn5", "space_group": "P-3m1", "share_of_atoms": 0.121, "formation_energy_eV_per_atom": -0.439, "structure_is_from": "the Materials Project"}], "energy_above_that_mixture_meV_per_atom": 30}, "notes_on_the_results": {"notes": ["The formation energy is relative to bcc Li, double hcp Nd and grey Sn.", "Another structure of this formula, one built by analogy with a form of LiNdGe₂, in space group Pnma, lies 14 meV per atom below the crystal. That structure has a formation energy of −0.652 eV per atom and 25.5 Å³ per atom, and is listed with 16 atoms in its primitive cell. On its own mesh of k-points, that structure's gap is zero in r²SCAN.", "The relaxed crystal is itself among the listed phases, one from the Materials Project, and the Materials Project or the COD lists a sample in its space group.", "No moments survive from a start with parallel spins.", "Its electrons could fill whole bands, but these overlap the next by at least 0.80 eV."]}, "run_times": {"relaxation_and_ground_state": ["The learned potential PET-OMat, first guess at the structure, which DFT may not use (8 atoms): 8 s on 4 vCPUs (AMD EPYC).", "Our DFT code, r²SCAN single point, 4 runs (8 atoms): from 11 s (48 k-points, spin-polarised) to 27 s (512 k-points) on 4 vCPUs (AMD EPYC), summing to 68 s.", "Our DFT code, r²SCAN relaxation (8 atoms, 216 k-points, 6 steps): 13 s on 16 vCPUs (AMD EPYC).", "Our DFT code, r²SCAN single point with band energies (8 atoms, 280 k-points, bands at 220 k-points): 12 s on 16 vCPUs (AMD EPYC)."]}}